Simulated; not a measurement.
{"formula": "InTeS", "space_group": "Cmcm", "property": "electric field gradients and quadrupole couplings", "method": {"name": "r²SCAN+rVV10", "program": "dft", "known_error": "In our tests on 74 crystals, 83 quadrupole couplings of various elements lay typically 10% from the measured ones, and within 25% four times in five, though small ones can be far off."}, "notes": ["The gradients are for atoms at rest. Vzz is the tensor's principal value of largest size. A coupling is the size of eQVzz/h, for the isotope's tabulated quadrupole moment Q (Stone, IAEA, INDC(NDS)-0833, 2021).", "Spin–orbit coupling is left out, which can move the gradients at and beside In and Te. In our tests it moved some heavy elements' by next to nothing, and Bi's in Bi₂Se₃ by over half."], "caution": "Some of these results are doubtful; see the notes after them.", "values": {"sites": {"In": {"Vzz_1e21_V_per_m2": 12.4, "asymmetry": 0.17, "Vzz_axis": "along c (towards a neighbouring S)", "isotope": "115In", "quadrupole_coupling_size_MHz": 231, "highest_NQR_line_MHz": 38.4}, "Te": {"Vzz_1e21_V_per_m2": 44.7, "asymmetry": 0.01}, "S": {"Vzz_1e21_V_per_m2": -3.36, "asymmetry": 0.83, "isotope": "33S", "quadrupole_coupling_size_MHz": 5.64, "highest_NQR_line_MHz": 3.13}}}, "structure": {"cell": {"a": 3.977, "b": 14.038, "c": 5.622}, "sites": [["In", "4c", 0, 0.1796, 0.25], ["Te", "4c", 0, 0.522, 0.25], ["S", "4c", 0, 0.7992, 0.25]], "relaxed_in": "r²SCAN+rVV10", "starting_structure": "a calculated one from the Alexandria database"}, "ground_state": {"method": "r²SCAN+rVV10", "program": "dft", "energy_above_hull_meV_per_atom": 84, "magnetic_order": "none"}, "notes_on_the_results": {"notes": ["By Löwdin's projections, In's p orbital along the axis of Vzz holds 0.46 electrons, and the two across it 0.56 each on average. These counts move charge from anions to cations, so they compare only between sites with like neighbours, and to about 0.03 electron. In our tests an imbalance of under 0.2 electron followed the gradient poorly.", "At Te and S, a coarser mesh of k-points may change the gradient by up to a quarter, or by 0.04 × 10²¹ V/m² where it is small.", "Where the asymmetry is near 1, Vzz's sign and axis say little."]}, "run_times": {"this_property": ["r²SCAN+rVV10 single point with electric field gradients, 2 runs (6 atoms): 11 s (1,296 k-points) and 27 s (2,646 k-points) on 16 vCPUs.", "r²SCAN+rVV10 single point (6 atoms, 560 k-points): 22 s on 4 vCPUs (AMD EPYC).", "Together these used 12 vCPU-minutes."]}}